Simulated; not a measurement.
{"formula": "Ba3YbRu2O9", "space_group": "P6_3/mmc", "property": "orbital make-up of the electronic states", "method": {"name": "r²SCAN, with Löwdin's projections of the states", "program": "our DFT code", "known_error": "In our tests on 61 crystals, our DFT code and VASP agreed within 0.05 eV on a centre and 1 point on a share nine times in ten, but another choice of orbitals often changes a share by 10 to 60% of itself, and typically moves a centre by 0.1 eV, or by 0.3 for an early metal's d and 0.7 for a metal's p."}, "notes": ["Our DFT code projects the states on free atoms' orbitals, made orthogonal by Löwdin's method, and our own script averages over energy, so counts and shares are approximate.", "A shell's centre is the mean energy of the middle 80% of its filled states, over all its element's atoms, and its marks are the means around their 10% and 90% points. Its count includes its share of the bonds, so a formally empty shell has one too.", "What a shell has below the lowest energy that is counted, as in the 2s bands of N, O and F, is left out, so its count can be short.", "Energies are from the Fermi level, and states are counted down to −12 eV, or −17 for Ba 5p. A shell may have gaps between its marks, so its centre is a mean and needn't be a level. Weight in a distant band can pull a mark far out, and the centre too.", "Densities of states are of both spins, and are converged to about 5%, except beside narrow peaks and in dips. Those at the Fermi level are averaged over about 0.1 eV, so beside a steep edge they take in its tail.", "The rest of the states lies in shells that aren't named, such as most elements' outer s, or in no orbital, as between the atoms. Most metals' empty p shells aren't projected on, so their neighbours' counts and shares take in part of that weight.", "The empty d shell of Ba is projected on for the shares, and not for the counts.", "The d shells of Ba and Yb are wide enough to take in part of the neighbours' states, so their weight in the filled states and at the Fermi level can be too high.", "These states are calculated without spin–orbit coupling, which would split Ba 5p and Yb 4f.", "The remaining notes are on the crystal's structure and ground state.", "r²SCAN binds trivalent Yb too weakly, by about 0.6 eV for each Yb atom beyond its usual error, and divalent YbCl₂ by 0.4, in our tests against measurement. It also puts Yb's filled 4f levels too high, which narrows the gap of a compound of divalent Yb or closes it.", "r²SCAN can give a metal moments that are too large, or that the real one lacks, and can choose the wrong order."], "caution": "The crystal's structure or ground state is in some doubt; see the notes after the results.", "values": {"filled_shells": {"Ba 5p": {"electrons_per_atom": 5.9, "centre_eV": -12.26, "lower_mark_eV": -12.5, "upper_mark_eV": -11.3}, "Yb 5d": {"electrons_per_atom": 1.3, "centre_eV": -3.92, "lower_mark_eV": -6.2, "upper_mark_eV": -1.7}, "Yb 4f": {"electrons_per_atom": 13.1, "centre_eV": -1.89, "lower_mark_eV": -3.1, "upper_mark_eV": -1.0}, "Ru 4d": {"electrons_per_atom": 5.7, "centre_eV": -4.57, "lower_mark_eV": -6.6, "upper_mark_eV": -0.7}, "O 2p": {"electrons_per_atom": 5.0, "centre_eV": -3.62, "lower_mark_eV": -6.0, "upper_mark_eV": -1.7}}, "states_at_the_fermi_level_per_eV_per_atom": 0.11, "mean_states_per_eV_per_atom_in_ranges_from_the_fermi_level": {"−1.5 to 0 eV": 0.43, "−0.3 to 0 eV": 0.14, "0 to 0.3 eV": 0.22, "0 to 1.5 eV": 0.27}, "shares_at_the_fermi_level_percent": {"Yb 4f": 69, "Ru 4d": 16, "O 2p": 13, "Ba 5d": 1, "Yb 5d": 1, "the rest": 1}, "states_at_the_fermi_level_per_eV_per_atom_of_its_element": {"Ba 5d": 0.005, "Yb 5d": 0.008, "Yb 4f": 1.1, "Ru 4d": 0.12, "O 2p": 0.023}}, "structure": {"cell": {"a": 5.893, "c": 14.365}, "sites": [["Ba", "2b", 0, 0, 0.25], ["Ba", "4f", "1/3", "2/3", 0.0967], ["Yb", "2a", 0, 0, 0], ["Ru", "4f", "1/3", "2/3", 0.6604], ["O", "6h", 0.5116, 0.0232, 0.25], ["O", "12k", 0.1748, 0.3496, 0.5875]], "relaxed_in": "r²SCAN", "starting_structure": "a measured one from the Crystallography Open Database"}, "ground_state": {"method": "r²SCAN", "program": "our DFT code", "energy_above_hull_meV_per_atom": 0, "magnetic_order": "ferrimagnetic", "kind_of_order_is_decided_in_this_method": false}, "notes_on_the_results": {"notes": ["Within 1.5 eV of the Fermi level the density of states, per eV and atom and averaged over about 0.1 eV, is highest (0.80) at −1.15 eV. Within 1.5 eV of the Fermi level it is lowest (0.001) at the upper end of that range.", "The remaining notes are on the crystal's structure and ground state.", "The magnetic order is undecided, since the lowest states are too close to rank with confidence.", "With an open 4f shell on Yb, the crystal may really have a gap: in our tests r²SCAN left none in NaYbS₂, to which HSE06 gave 2.2 eV.", "The ground state leaves out spin–orbit coupling, which is strong on Ru, and can change or remove the moments, and with them the order and any gap.", "A further run with spin–orbit coupling ended with markedly other moments than the ground state's, which may or may not be the coupling's doing."]}, "run_times": {"this_property": ["Our DFT code, r²SCAN single point with density of states, 2 runs (30 atoms, 147 k-points, 845-point k-mesh for the density of states, spin-polarised): 10 to 11 min each on 16 vCPUs (AMD EPYC).", "Of these, the runs added for the analysis of the shells (methods run: r²SCAN) used 3.0 vCPU-hours.", "Of these, the runs added for the analysis of the Fermi level (methods run: r²SCAN) used 2.7 vCPU-hours.", "A calculation may also rest on runs that weren't added for it."]}}